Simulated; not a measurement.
{"formula": "Ba4SrAl6", "space_group": "P-6m2", "property": "optical response and colour of a metal", "method": {"name": "r²SCAN", "program": "dft", "known_error": "In our tests on 21 metals, its reflectance near 633 nm missed the measured one by 4 percentage points in the median, but by 19 to 28 in copper, TiN and AuAl₂, and in an earlier test by 38 in VN."}, "notes": ["The spectrum is that of independent particles, without local fields or spin–orbit coupling. The free electrons' damping isn't calculated, but taken as 0.1 eV. The transitions between bands are smeared by 0.1 eV, and their lifetimes, which would smooth peaks and dips, are left out.", "A reflectance is a flat surface's at normal incidence, and the colour is that of its mirror reflection in daylight. They and ε are means over polarisations. The film is free-standing and has that mean ε, and the sunlight is AM1.5G. The sphere is far smaller than the wavelength, and a value for a range is a mean over photon energy. The dip is the lowest clear local minimum from 390 to 750 nm, and its place is only rough.", "The lowest plasmon is taken as the first energy at which ε₁ rises through zero with an ε₂ under 2, or under 5 if that zero is sharp. The strongest peak of energy loss can lie far higher. Over 8 eV ε₁ often grazes zero, so the plasmon can be many eV wide, and another zero could have counted. Its energy hasn't been tested against measurement."], "structure": {"cell": {"a": 6.06, "c": 11.029}, "sites": [["Ba", "2g", 0, 0, 0.3258], ["Ba", "2h", "1/3", "2/3", 0.1985], ["Sr", "1e", "2/3", "1/3", 0], ["Al", "1a", 0, 0, 0], ["Al", "2i", "2/3", "1/3", 0.3232], ["Al", "3k", 0.4876, 0.5124, 0.5]], "relaxed_in": "r²SCAN", "starting_structure": "a calculated one from the Open Quantum Materials Database"}, "values": {"unscreened_plasma_energy_of_free_electrons_eV": 2.35, "polarisation_of_plasmon_and_onset": "none, as they are those of the mean ε", "lowest_plasmon_eV": 10.09, "interband_onset_eV": null, "reflectance_percent": {"450 nm": 46, "550 nm": 49, "633 nm": 51, "650 nm": 51}, "permittivity_at_633_nm": {"ε1": -0.51, "ε2": 17}, "dip_in_reflectance": {"wavelength_nm": 460, "reflectance_percent": 46}, "interband_ε2": {"0.5 eV": 37, "0.75 eV": 33, "1 eV": 32, "1.25 eV": 21, "1.5 eV": 15, "2 eV": 16, "3 eV": 13, "5 eV": 3.9}, "plasmonic_quality_−ε1/ε2_at_633_nm": 0.03, "colour_CIELAB": {"L*": 75, "a*": 2, "b*": 2, "C*": 3}, "sunlight_absorbed_by_an_opaque_piece_percent": 47, "daylight_through_a_10_nm_film_percent": 31, "width_of_hyperbolic_range_eV": 0.0, "absorption_of_a_small_sphere_in_water_um2_per_um3": {"400 to 700 nm": 18, "700 to 1350 nm": 7.0}, "mean_interband_ε2_from_800_to_2500_nm": 27}, "ground_state": {"method": "r²SCAN", "program": "dft", "energy_above_hull_meV_per_atom": 19, "magnetic_order": "none"}, "notes_on_the_results": {"notes": ["The free electrons' plasma energy is 2.35 eV (2.3 across c and 2.4 along c). The mean ε₁ first rises through zero at 0.57 eV, but with an ε₂ of 37 that is too damped to count as a plasmon. The lowest zero that is sharp, or has little loss, is the plasmon at 10.09 eV.", "The mean ε₂ of the transitions between bands is already over 1 at 0.3 eV, the lowest energy that is looked at, so no onset is given. A clear window, in which it stays under 1 just above the plasmon, is looked for only where the plasmon lies under 5 eV.", "At 633 nm, by axis, ε is −2.3 + 19i across c and 3.0 + 12i along c. Depending on the polarisation, it reflects 55% across c and 42% along c, a contrast of 14 points by the unrounded values.", "Between 0.5 and 5 eV, a small sphere of it in water absorbs with its most prominent peak at 1.47 eV, where its cross-section for each volume is 11 μm² per μm³ and ε is −1.4 + 9.3i for the polarisation that absorbs most. By 5 eV that cross-section has risen further, to 134. The sphere's plasmon needs ε₁ near −3.5 and a small ε₂.", "From 1.86 eV to 2.72 eV, ε₁ is negative for one polarisation and positive for another, and that is the widest of several such stretches. But to count as hyperbolic it has to be larger in size than ε₂ in both, and no such range is 0.05 eV wide. Within that stretch it comes nearest at 2.25 eV, where ε is −2.7 + 14i across c and 2.2 + 13i along c."]}, "run_times": {"this_property": ["r²SCAN single point with independent-particle optics (11 atoms, 196 k-points, 119 empty bands): 36 min on 4 vCPUs (AMD EPYC)."]}}